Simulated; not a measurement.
{"conductor": "ZrSi2 (C49)", "space_group": "Cmcm (63)", "shape": "a free-standing (001) film", "atoms_in_the_bare_cut's_repeat": "Zr3Si6", "nominal_thickness_nm_at_r²SCAN's_lattice": 0.55, "series": ["The (001) films of ZrSi2 (C49)"], "about": "The ballistic conductance counts the channels that are open along the current, with the atoms at rest. It's the most that this perfect periodic structure could pass, with ideal contacts, and isn't a resistivity: a real line conducts far less once it's longer than a mean free path, and roughness can scatter its surface's states most.", "method": "Plane-wave PAW DFT in VASP, in r²SCAN, PBEsol, RPBE and PBEsol+SOC, at 450 eV, with the datasets Si and Zr_sv, about 15 Å of vacuum and no dipole correction. The structure is r²SCAN's, and in PBEsol and RPBE it's scaled evenly to that method's own bulk volume, without being relaxed again. PBEsol+SOC adds spin–orbit coupling to PBEsol's converged potential, without further self-consistency. The self-consistent run, which gives the work function, has a Gaussian smearing of 0.06 eV, and k-points that span 60 Å or more. In its fixed potential we took the bands and their slopes at 816 k-points in r²SCAN, on a mesh that is 3 times as fine near the Fermi level. Our own script then continued each level linearly across its cell of that mesh, found the chemical potential at 300 K, and averaged the number of open channels over the electrons' energies. The bulk's values are calculated likewise, along the same direction. The nominal thickness is that of a layer that holds the conductor's atoms at the bulk's mean volume for an atom. The excess energy is at 0 K, over as much of the bulk crystal as its atoms make. 1 fΩ m² is 10⁻¹⁵ Ω m², and one quantum is 77.5 µS.", "structure_found_by": "It's a flat cut through the crystal. It keeps r²SCAN's bulk lattice along its plane, in the shortest repeat. PBEsol relaxed all its atoms, both as cut and from a shaken start with no symmetry. The shaken one ended no lower, to within 5 meV, so r²SCAN then relaxed the other. Longer repeats and other packings weren't searched, so it needn't be the lowest form, and a real film might reconstruct or break up. r²SCAN's relaxation has 0.1 eV of smearing, and k-points that span 40 Å or more. With those it also tried a start with parallel moments and one with mixed signs. No moment of 0.1 μB stayed that lowers the cell by 3 meV, so the final runs start with no spin.", "tests": "Our sums gave free electrons' exact conductance within 1% in one, two and three dimensions, but they can miscount at a node or a small gap, usually upwards, unless the mesh there is very fine. Several metals' bulk conductances are within about 1% of those that a second code, our DFT code, gave by another method, and CoSi's and CuAl2's within 3%. A finer mesh moved most tested bulks' by at most about 1%. In seven films, of Cu, Ru, Mo, NiAl, MoP, CoSi and NbAs, a cutoff of 600 eV, 5 Å more vacuum, denser k-points or a finer mesh for the bands moved r²SCAN's conductance by at most 1.1%, its excess energy by 0.4% and its work function by 0.03 eV (0.7%). ", "lab_check": "The conductance hasn't been checked against measurements. The work functions missed our check, on 24 clean faces of ten elements, in films of 1.5 nm or more, against Derry, Kern and Worth's recommended values (as arXiv:1902.07811 quotes them). On average r²SCAN's were 0.28 eV (5.9%) off, PBEsol's 0.20 eV (4.2%) and RPBE's 0.41 eV (8.7%), mostly too low, where our mark was 5%. Their changes between faces were 38 to 43% off, against a mark of 35%, though about 89% had the right sign.", "results": {"r²SCAN": {"ballistic_conductance_along": {"[100]": {"in_quanta_of_2e2_over_h_per_nm_of_width": 5.15, "per_area_of_the_cross_section_per_fOhm_m2": 0.726, "the_bulk's_per_fOhm_m2": 0.332, "over_the_bulk's": 2.19, "quanta_with_the_chemical_potential_shifted_by_eV": {"-0.2": 4.81, "-0.1": 4.97, "+0.1": 5.36, "+0.2": 5.06}, "conductivity_over_the_bulk's_if_all_states_had_one_lifetime": 1.96}, "[1-10]": {"in_quanta_of_2e2_over_h_per_nm_of_width": 3.57, "per_area_of_the_cross_section_per_fOhm_m2": 0.503, "the_bulk's_per_fOhm_m2": 0.226, "over_the_bulk's": 2.22, "quanta_with_the_chemical_potential_shifted_by_eV": {"-0.2": 3.63, "-0.1": 3.63, "+0.1": 3.46, "+0.2": 3.08}, "conductivity_over_the_bulk's_if_all_states_had_one_lifetime": 2.7}}, "density_of_states_at_the_chemical_potential_per_eV_and_atom_of_the_conductor": 0.456, "the_bulk's_density_of_states": 0.206, "work_function_eV": 4.3, "excess_energy_eV_per_atom": 0.646, "excess_energy_per_nominal_surface_J_m2": 1.7}, "PBEsol": {"lengths_scaled_by": 0.9918, "ballistic_conductance_along": {"[100]": {"in_quanta_of_2e2_over_h_per_nm_of_width": 5.22, "per_area_of_the_cross_section_per_fOhm_m2": 0.742, "the_bulk's_per_fOhm_m2": 0.34, "over_the_bulk's": 2.18, "quanta_with_the_chemical_potential_shifted_by_eV": {"-0.2": 4.74, "-0.1": 4.97, "+0.1": 5.3, "+0.2": 4.86}, "conductivity_over_the_bulk's_if_all_states_had_one_lifetime": 1.91}, "[1-10]": {"in_quanta_of_2e2_over_h_per_nm_of_width": 3.61, "per_area_of_the_cross_section_per_fOhm_m2": 0.513, "the_bulk's_per_fOhm_m2": 0.242, "over_the_bulk's": 2.12, "quanta_with_the_chemical_potential_shifted_by_eV": {"-0.2": 3.67, "-0.1": 3.68, "+0.1": 3.51, "+0.2": 2.88}, "conductivity_over_the_bulk's_if_all_states_had_one_lifetime": 2.49}}, "density_of_states_at_the_chemical_potential_per_eV_and_atom_of_the_conductor": 0.491, "the_bulk's_density_of_states": 0.217, "work_function_eV": 4.34, "excess_energy_eV_per_atom": 0.693, "excess_energy_per_nominal_surface_J_m2": 1.85}, "RPBE": {"lengths_scaled_by": 1.0066, "ballistic_conductance_along": {"[100]": {"in_quanta_of_2e2_over_h_per_nm_of_width": 5.12, "per_area_of_the_cross_section_per_fOhm_m2": 0.717, "the_bulk's_per_fOhm_m2": 0.341, "over_the_bulk's": 2.1, "quanta_with_the_chemical_potential_shifted_by_eV": {"-0.2": 4.69, "-0.1": 4.92, "+0.1": 5.38, "+0.2": 4.94}, "conductivity_over_the_bulk's_if_all_states_had_one_lifetime": 1.86}, "[1-10]": {"in_quanta_of_2e2_over_h_per_nm_of_width": 3.52, "per_area_of_the_cross_section_per_fOhm_m2": 0.493, "the_bulk's_per_fOhm_m2": 0.232, "over_the_bulk's": 2.13, "quanta_with_the_chemical_potential_shifted_by_eV": {"-0.2": 3.6, "-0.1": 3.63, "+0.1": 3.46, "+0.2": 2.86}, "conductivity_over_the_bulk's_if_all_states_had_one_lifetime": 2.56}}, "density_of_states_at_the_chemical_potential_per_eV_and_atom_of_the_conductor": 0.499, "the_bulk's_density_of_states": 0.232, "work_function_eV": 4.14, "excess_energy_eV_per_atom": 0.567, "excess_energy_per_nominal_surface_J_m2": 1.47}, "PBEsol+SOC": {"lengths_scaled_by": 0.9918, "ballistic_conductance_along": {"[100]": {"in_quanta_of_2e2_over_h_per_nm_of_width": 5.21, "per_area_of_the_cross_section_per_fOhm_m2": 0.741, "the_bulk's_per_fOhm_m2": 0.34, "over_the_bulk's": 2.18, "quanta_with_the_chemical_potential_shifted_by_eV": {"-0.2": 4.74, "-0.1": 4.96, "+0.1": 5.25, "+0.2": 4.67}, "conductivity_over_the_bulk's_if_all_states_had_one_lifetime": 1.89}, "[1-10]": {"in_quanta_of_2e2_over_h_per_nm_of_width": 3.57, "per_area_of_the_cross_section_per_fOhm_m2": 0.507, "the_bulk's_per_fOhm_m2": 0.241, "over_the_bulk's": 2.1, "quanta_with_the_chemical_potential_shifted_by_eV": {"-0.2": 3.63, "-0.1": 3.65, "+0.1": 3.46, "+0.2": 2.81}, "conductivity_over_the_bulk's_if_all_states_had_one_lifetime": 2.44}}, "density_of_states_at_the_chemical_potential_per_eV_and_atom_of_the_conductor": 0.491, "the_bulk's_density_of_states": 0.218}}, "agreement_on_the_conductance_per_area": {"[100]": {"range_across_methods_as_percent_of_their_mean": 3, "it_is": "above the bulk's in every method"}, "[1-10]": {"range_across_methods_as_percent_of_their_mean": 4, "it_is": "above the bulk's in every method"}}, "inside_the_film": {"about": "In r²SCAN. The shares of the conductance along [100] weigh each state by its projections on the atoms' spheres, which favour d orbitals.", "layers": 3, "spacings_of_the_top_layers_in_the_bulk_and_here_A": [[1.832, 1.807], [1.832, 1.807]], "percent_of_the_conductance_by_layer_from_the_top": [["ZrSi2", 38.9], ["ZrSi2", 22.1], ["ZrSi2", 38.9]]}, "structure_in_r²SCAN": {"repeat_A": [[3.689, 0.0, 0.0], [1.8445, 7.4313, 0.0]], "currents'_directions": {"[100]": [1.0, 0.0, 0.0], "[1-10]": [0.241, -0.971, 0.0]}, "atoms_A": [["Si", 3.689, -3.823, 7.657], ["Si", 5.533, -0.569, 7.427], ["Zr", 1.844, -5.942, 7.544], ["Si", 5.533, -3.768, 9.35], ["Si", 5.533, 0.773, 9.35], ["Zr", 3.689, -1.543, 9.35], ["Si", 3.689, -3.823, 11.043], ["Si", 5.533, -0.569, 11.273], ["Zr", 1.844, -5.942, 11.156]]}, "run_times": ["r²SCAN relaxation of a bulk crystal, in VASP, 2 runs (6 atoms): 143 to 250 s each on 16 vCPUs (AMD EPYC, Intel Xeon).", "r²SCAN bands of a bulk crystal, in VASP (6 atoms): 4,991 s on 32 vCPUs (AMD EPYC).", "PBEsol relaxation of a bulk crystal, in VASP, 2 runs (6 atoms): 55 to 274 s each on 16 vCPUs (AMD EPYC, Intel Xeon).", "PBEsol bands of a bulk crystal, in VASP (6 atoms): 1,603 s on 32 vCPUs (Intel Xeon).", "RPBE relaxation of a bulk crystal, in VASP, 2 runs (6 atoms): 57 to 218 s each on 16 vCPUs (AMD EPYC, Intel Xeon).", "RPBE bands of a bulk crystal, in VASP (6 atoms): 1,637 s on 32 vCPUs (AMD EPYC).", "PBEsol bands with spin–orbit coupling of a bulk crystal, in VASP (6 atoms): 8,973 s on 32 vCPUs (Intel Xeon).", "PBEsol relaxation of a film, in VASP, 2 runs (9 atoms): 317 to 463 s each on 16 vCPUs (AMD EPYC, Intel Xeon).", "r²SCAN relaxation of a film, in VASP (9 atoms): 523 s on 16 vCPUs (AMD EPYC).", "r²SCAN single point of a film, in VASP, 2 runs (9 atoms): 484 to 556 s each on 16 vCPUs (AMD EPYC, Intel Xeon).", "r²SCAN bands of a film, in VASP (9 atoms): 13,648 s on 16 vCPUs (AMD EPYC).", "r²SCAN single point of a bulk crystal, in VASP (6 atoms): 322 s on 16 vCPUs (AMD EPYC).", "PBEsol bands of a film, in VASP (9 atoms): 3,438 s on 16 vCPUs (Intel Xeon).", "PBEsol single point of a bulk crystal, in VASP (6 atoms): 247 s on 16 vCPUs (AMD EPYC).", "RPBE bands of a film, in VASP (9 atoms): 1,989 s on 16 vCPUs (AMD EPYC).", "RPBE single point of a bulk crystal, in VASP (6 atoms): 207 s on 16 vCPUs (AMD EPYC).", "PBEsol bands with spin–orbit coupling of a film, in VASP (9 atoms): 9,466 s on 16 vCPUs (AMD EPYC)."]}